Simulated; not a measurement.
{"formula": "Cr2MoF8", "space_group": "C2/m", "property": "magnetic ordering temperature, exchange couplings and magnons", "method": {"name": "r²SCAN linear response, with a classical Monte Carlo", "program": "The DFT code and UppASD 6.0.2"}, "notes": ["The spins are turned slightly, with all the electrons free to relax, and the energy is mapped on E = −Σ J e·e over pairs of unit vectors, so a positive J favours parallel spins.", "In a ferrimagnet the Curie–Weiss temperature describes only the susceptibility far above the transition, and says little about the transition itself.", "The response leaves out the U with which the crystal was relaxed.", "The Curie–Weiss temperature is much rougher than an ordering temperature, and can have the wrong sign where couplings compete.", "A coupling's neighbours are the number of such pairs that an atom of its first site has, on average.", "The remaining notes are on the crystal's structure and ground state.", "r²SCAN+U can choose the wrong magnetic order, or give one to a crystal that really has none."], "caution": "Some of these results are doubtful; see the notes after them.", "values": {"curie_temperature_K": 158, "mean_field_temperature_K": 284, "curie_weiss_temperature_K": 85, "model_keeps_the_order": true, "magnon_bandwidth_meV": 87, "spin_wave_stiffness_meV_Å2": 209, "exchange_stiffness_pJ_per_m": 2.4, "mean_spins_with_what_they_induce_μB": {"Cr": 3.46, "Mo": 2.93}, "chief_couplings": [{"pair": "Cr–Cr", "distance_Å": 3.09, "neighbours": 1, "spins": "parallel", "J_meV": -2.6}, {"pair": "Cr–Cr", "distance_Å": 3.15, "neighbours": 1, "spins": "parallel", "J_meV": 1.3}, {"pair": "Cr–Cr", "distance_Å": 4.29, "neighbours": 2, "spins": "parallel", "J_meV": 31.4}, {"pair": "Cr–Mo", "distance_Å": 3.76, "neighbours": 2, "spins": "opposed", "J_meV": -5.9}, {"pair": "Cr–Mo", "distance_Å": 3.79, "neighbours": 1, "spins": "opposed", "J_meV": -7.9}, {"pair": "Mo–Mo", "distance_Å": 4.29, "neighbours": 2, "spins": "parallel", "J_meV": -1.2}]}, "structure": {"cell": {"a": 9.455, "b": 6.866, "c": 4.289, "beta": 91.69}, "sites": [["Cr", "4i", 0.3804, 0, 0.7473], ["Mo", "2a", 0, 0, 0], ["F", "4i", 0.1783, 0, 0.7389], ["F", "4i", 0.4091, 0, 0.2487], ["F", "8j", 0.1079, 0.2192, 0.2389]], "relaxed_in": "r²SCAN+U (U = 1 eV on Cr and 2.7 eV on Mo)", "starting_structure": "a calculated one from the Alexandria database"}, "ground_state": {"method": "r²SCAN+U", "program": "dft", "energy_above_hull_meV_per_atom": 96, "magnetic_order": "ferrimagnetic"}, "notes_on_the_results": {"notes": ["An oxide or a halide without a gap is often a false metal, whose couplings can be far from the real crystal's.", "In this calculation it is a metal.", "All of one atom's couplings add up to: Cr +83.0, Mo +36.8 meV. In such a sum each counts as positive where it favours this order. The model fades them out between 12 and 24 Å, and each sum is of the faded ones, though the chief couplings are given whole. In the model, parallel spins lie 26 meV per spin above this order, with the structure held.", "In the model this order is stable against every small turn, so no spiral, canting or other order lies lower.", "The magnons are from linear spin-wave theory without anisotropy. Their stiffness is the geometric mean of three principal values that run from 110 to 580 meV Å². The higher magnons would be broadened by the electrons' spin flips.", "The response is on a k-mesh of 686 points, with a smearing of 0.1 eV.", "A metal's distant couplings converge slowly. In our test on 142 metals of up to 16 atoms, by the force theorem, a k-mesh 1.5 times as fine, with the couplings faded out by 36 Å, changed the mean-field temperature by a median 1%. It changed those stiffnesses and magnon speeds that we would give as values by a median 3%, and one in ten by over 14%, and it reversed the order's stability against small turns in 9 of the metals.", "The remaining notes are on the crystal's structure and ground state.", "The lowest calculated mixture of competing phases rests on the fitted energy of Mo, with which that metal's compounds are usually off by 0.1 eV for each of its atoms, and seldom by over 0.3. Alloys and other metal-rich compounds of Mo are left out in r²SCAN+U, and one of them might lower the mixture.", "The ground state's Fermi level lies about 0.8 eV above a gap of about 1.2 eV, with 1 electron between them for every 11 atoms, and about 0.6 eV below a gap of about 0.7 eV, with 1 hole between them for every 11 atoms.", "The crystal comes out as a metal with its U, which suits insulators: a U favours moments, and an order of charges or orbitals that would open a gap can be missed."]}, "run_times": {"this_property": ["r²SCAN single point (11 atoms, 120 k-points, spin-polarised, light settings): 27 s on 4 vCPUs (AMD EPYC).", "r²SCAN single point with exchange couplings (11 atoms, 686 k-points, spin-polarised): 13 min on 8 vCPUs (Intel Xeon).", "UppASD, classical Heisenberg Monte Carlo temperature scan with the model's ground state and spin waves (3 spins and 1,863 couplings per cell, supercells of some thousands of spins): 3.5 min on 2 vCPUs (AMD EPYC).", "Together these used 1.9 vCPU-hours."]}}